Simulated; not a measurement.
{"formula": "LaNb2Ge2", "space_group": "I4/mmm", "property": "orbital make-up of the electronic states", "method": {"name": "r²SCAN, with Löwdin's projections of the states", "program": "our DFT code", "known_error": "In our tests on 61 crystals, our DFT code and VASP agreed within 0.05 eV on a centre and 1 point on a share nine times in ten, but another choice of orbitals often changes a share by 10 to 60% of itself, and typically moves a centre by 0.1 eV, or by 0.3 for an early metal's d and 0.7 for a metal's p."}, "notes": ["Our DFT code projects the states on free atoms' orbitals, made orthogonal by Löwdin's method, and our own script averages over energy, so counts and shares are approximate.", "A shell's centre is the mean energy of the middle 80% of its filled states, over all its element's atoms, and its marks are the means around their 10% and 90% points. Its count includes its share of the bonds, so a formally empty shell has one too.", "Energies are from the Fermi level, and states are counted down to −12 eV, or −17 for La 5d, Nb 4d, Ge 4s and Ge 4p. A shell may have gaps between its marks, so its centre is a mean and needn't be a level. Weight in a distant band can pull a mark far out, and the centre too.", "Densities of states are of both spins, and are converged to about 5%, except beside narrow peaks and in dips. Those at the Fermi level are averaged over about 0.1 eV, so beside a steep edge they take in its tail.", "The rest of the states lies in shells that aren't named, such as most elements' outer s, or in no orbital, as between the atoms. Most metals' empty p shells aren't projected on, so their neighbours' counts and shares take in part of that weight.", "The d shell of La is wide enough to take in part of the neighbours' states, so its weight in the filled states and at the Fermi level can be too high.", "The f shell of La is empty in the free atom, so its count is mixed in from other states, and its weight in the filled states and at the Fermi level depends much on the projection."], "values": {"filled_shells": {"La 5d": {"electrons_per_atom": 2.1, "centre_eV": -2.55, "lower_mark_eV": -7.8, "upper_mark_eV": -0.7}, "La 4f": {"electrons_per_atom": 0.2, "centre_eV": -1.74, "lower_mark_eV": -5.1, "upper_mark_eV": -0.5}, "Nb 4d": {"electrons_per_atom": 4.3, "centre_eV": -1.9, "lower_mark_eV": -4.8, "upper_mark_eV": -0.6}, "Ge 4s": {"electrons_per_atom": 1.3, "centre_eV": -8.91, "lower_mark_eV": -10.0, "upper_mark_eV": -6.4}, "Ge 4p": {"electrons_per_atom": 2.9, "centre_eV": -2.82, "lower_mark_eV": -5.1, "upper_mark_eV": -1.2}}, "states_at_the_fermi_level_per_eV_per_atom": 0.32, "mean_states_per_eV_per_atom_in_ranges_from_the_fermi_level": {"−1.5 to 0 eV": 0.74, "−0.3 to 0 eV": 0.25, "0 to 0.3 eV": 0.37, "0 to 1.5 eV": 0.59}, "shares_at_the_fermi_level_percent": {"Nb 4d": 56, "La 5d": 31, "Ge 4p": 7, "La 4f": 2, "the rest": 4}, "states_at_the_fermi_level_per_eV_per_atom_of_its_element": {"La 5d": 0.5, "La 4f": 0.031, "Nb 4d": 0.45, "Ge 4s": 0.003, "Ge 4p": 0.056}}, "structure": {"cell": {"a": 4.136, "c": 12.221}, "sites": [["La", "2a", 0, 0, 0], ["Nb", "4d", 0, 0.5, 0.25], ["Ge", "4e", 0, 0, 0.3925]], "relaxed_in": "r²SCAN", "starting_structure": "a calculated one from the Alexandria database"}, "ground_state": {"method": "r²SCAN", "program": "our DFT code", "energy_above_hull_meV_per_atom": 23, "magnetic_order": "none"}, "notes_on_the_results": {"notes": ["Within 1.5 eV of the Fermi level the density of states, per eV and atom and averaged over about 0.1 eV, is highest (1.11) at −1.40 eV. It stays above half of that from −2.88 to −0.48 eV, which reaches beyond those 1.5 eV. Within 1.5 eV of the Fermi level it is lowest (0.23) at −0.25 eV."]}, "run_times": {"this_property": ["Our DFT code, r²SCAN single point with density of states (5 atoms, 9×9×9 k-mesh, 17×17×17 k-mesh for the density of states): 11 s on 16 vCPUs (AMD EPYC)."]}}